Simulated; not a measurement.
{"series": "The residual resistivity of TaN (WC type) with defects, about 6 for each 100 of all the crystal's sites", "what_changes": "the defect", "about": "These values are gathered from the members' own records, and the series may have further members that aren't given here. A pair of members is compared in the methods that have both. The methods disagree on it if two put it in opposite orders, each by more than any stated margin, and it's otherwise too close to tell if one is within that margin. Signs are counted likewise. A percentage is null where the mean size is within the margin. Agreement between methods doesn't show that they're right.", "quantities": [{"quantity": "the residual resistivity, in µΩ·cm", "methods_and_checks": ["The Kubo–Greenwood formula on plane-wave DFT in VASP, with our own extrapolation from an added scattering rate η to none, in three random supercells of about 200 sites, with their atoms at rest after relaxations by a learned potential and then PBEsol. The cells' scatter leaves a value unsure by several per cent or more, in all the methods alike, so close members' order is unsure. We didn't calculate whether a crystal would hold so much disorder. We compared about 680 of our results with about 3 defects for each 100 sites, in PBEsol, with the dilute limit by another method and program, which they needn't match exactly. In hosts with ample carriers, about 530 defects with no spin gave a median of 0.99 times that limit, with four fifths between 0.78 and 1.22 times, and all between 0.3 and 2.5. Another 70 weak scatterers, whose limit is under 5 µΩ·cm, gave 0.8 to 2.3 times, and 34 that were run with spin 0.2 to 1.9. In semimetals and other hosts with few carriers, 46 gave 0.1 to 3.3 times. That leaves out the cases that we call unresolved and ten whose guests lay in another place, and no larger amount was compared. The functionals share these errors, so their spread is no bound on them. This method narrowly passed its lab check on crystals. r²SCAN (or PBEsol, for three with moments) was off by a factor of 1.32 on average, where our limit for passing is 1.35, against the measured residual resistivities of 21 crystals with 2 to 26% of vacancies or solutes. It gave 0.6 to 1.3 times the measured value, but 3.5 times for one nitride whose perfect crystal is unstable. It put in the right order all ten pairs that differ only in amount, and whose measured values differ by over 20%. None had interstitials or exchanged atoms, and none was of NiAl, TiN, Ru, Mo, Rh or Ir."], "members": [{"member": "Al on sites of Ta", "note": "The perfect crystal should give zero, but gives 270 µΩ·cm in r²SCAN, 180 µΩ·cm in PBEsol and 180 µΩ·cm in LDA, as the fit can take low transitions between a crystal's own bands for scattering. So the method may not resolve this value, which could be much too high. The perfect crystal has few or slow carriers, which so few k-points sample poorly, so with few or weak defects the value may be off severalfold.", "r²SCAN": 440.0, "PBEsol": 408.0, "LDA": 407.0}, {"member": "C on sites of N", "note": "This method couldn't resolve the resistivity, so none is given. The perfect crystal should give zero, but on average over the functionals it gives over half as much as these cells, as the fit can take low transitions between a crystal's own bands for scattering."}, {"member": "Cl on sites of N", "note": "This method couldn't resolve the resistivity, so none is given. The perfect crystal should give zero, but on average over the functionals it gives over half as much as these cells, as the fit can take low transitions between a crystal's own bands for scattering."}, {"member": "H on sites of N", "note": "In r²SCAN, PBEsol and LDA the cells differ so much that the value is over 15% unsure. The perfect crystal should give zero, but gives 270 µΩ·cm in r²SCAN, 180 µΩ·cm in PBEsol and 180 µΩ·cm in LDA, as the fit can take low transitions between a crystal's own bands for scattering. So the method may not resolve this value, which could be much too high. The perfect crystal has few or slow carriers, which so few k-points sample poorly, so with few or weak defects the value may be off severalfold.", "r²SCAN": 715.0, "PBEsol": 634.0, "LDA": 620.0}, {"member": "O on sites of N", "note": "This method couldn't resolve the resistivity, so none is given. The perfect crystal should give zero, but on average over the functionals it gives over half as much as these cells, as the fit can take low transitions between a crystal's own bands for scattering."}, {"member": "Si on sites of Ta", "note": "In r²SCAN the cells differ so much that the value is over 15% unsure. In r²SCAN, PBEsol and LDA the cells have so few levels near the Fermi level that the extrapolation is doubtful. The perfect crystal should give zero, but gives 270 µΩ·cm in r²SCAN, 180 µΩ·cm in PBEsol and 180 µΩ·cm in LDA, as the fit can take low transitions between a crystal's own bands for scattering. So the method may not resolve this value, which could be much too high. The perfect crystal has few or slow carriers, which so few k-points sample poorly, so with few or weak defects the value may be off severalfold.", "r²SCAN": 675.0, "PBEsol": 620.0, "LDA": 623.0}, {"member": "vacancies on sites of N", "note": "In r²SCAN, PBEsol and LDA the cells differ so much that the value is over 15% unsure. The perfect crystal should give zero, but gives 270 µΩ·cm in r²SCAN, 180 µΩ·cm in PBEsol and 180 µΩ·cm in LDA, as the fit can take low transitions between a crystal's own bands for scattering. So the method may not resolve this value, which could be much too high. The perfect crystal has few or slow carriers, which so few k-points sample poorly, so with few or weak defects the value may be off severalfold.", "r²SCAN": 765.0, "PBEsol": 670.0, "LDA": 653.0}, {"member": "vacancies on sites of Ta", "note": "The perfect crystal should give zero, but gives 270 µΩ·cm in r²SCAN, 180 µΩ·cm in PBEsol and 180 µΩ·cm in LDA, as the fit can take low transitions between a crystal's own bands for scattering. So the method may not resolve this value, which could be much too high. The perfect crystal has few or slow carriers, which so few k-points sample poorly, so with few or weak defects the value may be off severalfold.", "r²SCAN": 615.0, "PBEsol": 530.0, "LDA": 519.0}], "agreement": {"margin": 2.0, "all methods": {"on_each_member's_sign": {"agree": 5, "disagree": 0}, "on_each_pair's_order": {"agree": 9, "disagree": 1}}, "PBEsol against r²SCAN": {"on_each_member's_sign": {"agree": 5, "disagree": 0}, "on_each_pair's_order": {"agree": 10, "disagree": 0}, "mean_difference": -69.6, "mean_absolute_difference_as_percent_of_the_mean_size": 10.8, "mean_absolute_difference_in_changes_between_members_as_percent_of_their_mean_size": 20.8}, "LDA against r²SCAN": {"on_each_member's_sign": {"agree": 5, "disagree": 0}, "on_each_pair's_order": {"agree": 9, "disagree": 1}, "mean_difference": -77.6, "mean_absolute_difference_as_percent_of_the_mean_size": 12.1, "mean_absolute_difference_in_changes_between_members_as_percent_of_their_mean_size": 26.9}}}]}